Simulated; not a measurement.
{"formula": "CsRb2Ca2Cl7", "space_group": "I4/mmm", "property": "refractive index and optical absorption", "method": {"name": "r²SCAN+rVV10 by independent particles, moved to HSE06's gap, without excitons, local fields, phonons or spin–orbit coupling", "program": "dft", "known_error": "In our tests on 54 crystals with direct gaps over 1.2 eV, it missed the refractive index measured below the gap by 3% on average, while Abbe numbers were about a quarter too high, and absorption near the edge was often only half the measured."}, "notes": ["The onsets rest on HSE06's gap, which is too narrow in such halides, and leave out excitons, which lower a real edge and so take back part of that error. In our tests on five, that gap lay from 1.5 eV under the measured edge of absorption to 0.3 above it.", "The remaining notes are on the crystal's structure and ground state.", "The gap of a halide in r²SCAN+rVV10 is typically 25 to 35% too narrow, by our tests."], "structure": {"cell": {"a": 5.328, "c": 26.97}, "sites": [["Cs", "2a", 0, 0, 0], ["Rb", "4e", 0, 0, 0.1823], ["Ca", "4e", 0, 0, 0.3991], ["Cl", "2b", 0, 0, 0.5], ["Cl", "4e", 0, 0, 0.3004], ["Cl", "8g", 0, 0.5, 0.0981]], "relaxed_in": "r²SCAN+rVV10", "starting_structure": "a calculated one from the Alexandria database"}, "values": {"refractive_index_at_long_wavelengths": 1.62, "electronic_permittivity": 2.61, "refractive_index_at_589_nm": 1.63, "refractive_index_at_589_nm_by_polarisation": {"across c": 1.63, "along c": 1.64}, "birefringence_at_long_wavelengths": 0.004, "birefringence_at_589_nm": 0.004, "abbe_number": 47, "onset_of_direct_absorption_at_1_per_μm_eV": 6.62, "onset_above_band_gap_eV": 0.18, "onset_of_direct_absorption_at_10_per_μm_eV": 7.24, "direct_absorption_at_589_nm_per_μm": 0, "efficiency_of_an_ideal_solar_cell_0.5_μm_thick_by_direct_absorption_percent": 0.0}, "ground_state": {"method": "r²SCAN+rVV10", "program": "dft", "energy_above_hull_meV_per_atom": 13, "magnetic_order": "none"}, "notes_on_the_results": {"notes": ["Every transition is moved up by 0.74 eV, which makes the least direct gap 6.60 eV, as in HSE06. The band gap in HSE06 is 6.44 eV, and without phonons nothing is absorbed between the two.", "The transition across r²SCAN+rVV10's least direct gap, at Γ, is allowed: its Kane energy 2|p|²/m is 3.48 eV, as a mean over polarisations (5.2 across c and 0.00 along c). That is summed over the 2 transitions within about 0.03 eV of the lowest. Another strong transition lies only 0.06 eV higher, and isn't counted.", "The polarisations' onsets lie close together: their spread, from where one reaches 1 per μm to where all do, is 0.06 eV.", "Up to 14 eV, the mean ε₂, smoothed by 0.1 eV, has peaks of 3.4 at 8.2 eV, 3.3 at 9.5 eV and 3.5 at 10.3 eV."]}, "run_times": {"this_property": ["HSE06 single point with band energies (12 atoms, 25 k-points, bands at 4 k-points): 30 s on 16 vCPUs (Intel Xeon).", "r²SCAN+rVV10 single point with independent-particle optics (12 atoms, 64 k-points, 131 bands, k·p interpolation between the k-points): 76 s on 4 vCPUs (Intel Xeon).", "r²SCAN+rVV10 single point with independent-particle optics (12 atoms, 64 k-points, 1 k-point for the optics, 51 empty bands): 37 s on 4 vCPUs (Intel Xeon).", "Together these used 16 vCPU-minutes."]}}